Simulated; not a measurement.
{"formula": "CaZr(AsO4)2", "space_group": "C2/m", "property": "elastic stiffness", "method": {"name": "r²SCAN, from the stresses under strains of about 1% with the atoms relaxed, at 0 K", "program": "dft", "known_error": "In our tests of r²SCAN on semiconductors and insulators without moments, the bulk modulus was typically 6% from the measured one (167 crystals), and the shear modulus 4%, mostly too high (57)."}, "notes": ["The constants are the independent ones, in Voigt's notation, with x along a and y in the plane of a and b.", "The first three moduli are a polycrystal's, as Hill's means of Reuss's and Voigt's bounds, and they give the sound speeds and the Debye temperature. The hydrostatic bulk modulus is a single crystal's, in the limit of zero pressure. The minimum conductivity is Cahill's estimate of what vibrations alone would carry in the same solid fully disordered, at high temperature, and isn't the crystal's.", "An elastically stable crystal can still have unstable vibrations.", "The remaining notes are on the crystal's structure and ground state.", "The gap in r²SCAN is typically 20 to 30% too narrow, by our tests."], "caution": "Some of these results are doubtful; see the notes after them.", "structure": {"cell": {"a": 8.396, "b": 5.614, "c": 7.21, "beta": 89.86}, "sites": [["Ca", "2a", 0, 0, 0], ["Zr", "2c", 0, 0, 0.5], ["As", "4i", 0.3593, 0, 0.2604], ["O", "4i", 0.2388, 0, 0.4473], ["O", "4i", 0.2716, 0, 0.0571], ["O", "8j", 0.0247, 0.2507, 0.7185]], "relaxed_in": "r²SCAN", "starting_structure": "a calculated one from the Alexandria database"}, "values": {"bulk_modulus_GPa": 60.3, "shear_modulus_GPa": 39.5, "young_modulus_GPa": 97.2, "poisson_ratio": 0.23, "elastically_stable": true, "elastic_constants_GPa": {"C11": 74.7, "C12": 49.2, "C13": 29.4, "C22": 197, "C23": 50.5, "C33": 98.9, "C44": 56.6, "C55": 48.8, "C66": 30.3, "C15": 22.2, "C25": 17.9, "C35": 7.4, "C46": 9.7}, "density_g_per_cm3": 4.0, "hydrostatic_bulk_modulus_GPa": 50.7, "bulk_modulus_bounds_GPa": [50.7, 69.8], "shear_modulus_bounds_GPa": [35.8, 43.2], "universal_anisotropy_index": 1.4, "bulk_over_shear_modulus": 1.53, "young_moduli_along_x_y_z_GPa": [52.8, 153, 81.3], "linear_compressibilities_along_x_y_z_per_TPa": [12.2, 0.99, 6.49], "longitudinal_sound_speed_km_per_s": 5.31, "transverse_sound_speed_km_per_s": 3.14, "mean_sound_speed_km_per_s": 3.48, "debye_temperature_K": 428, "minimum_lattice_thermal_conductivity_W_per_m_K": 1.1}, "ground_state": {"method": "r²SCAN", "program": "dft", "energy_above_hull_meV_per_atom": 36, "magnetic_order": "none"}, "notes_on_the_results": {"notes": ["The crystal is so anisotropic that its polycrystal's bulk modulus, and what follows from that, is only a rough guide."]}, "run_times": {"this_property": ["r²SCAN relaxation in a fixed cell for the elastic constants, 9 runs (12 atoms, 100 k-points): from 9 s to 31 s (both of those: 5 steps) on 16 vCPUs, summing to 2.3 min."]}}